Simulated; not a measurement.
{"formula": "LaCo2Ga2B", "space_group": "P4/mmm", "property": "electric field gradients and quadrupole couplings", "method": {"name": "r²SCAN", "program": "dft", "known_error": "In our tests on 74 crystals, none a known magnet or with a U, 83 quadrupole couplings lay typically 10% from the measured ones, but small ones can be far off, and in four salts with nearly degenerate d orbitals Fe's Mössbauer splittings were mostly 1.6 to 3 times too large."}, "notes": ["The gradients are for atoms at rest. Vzz is the tensor's principal value of largest size. A coupling is the size of eQVzz/h, for the isotope's tabulated quadrupole moment Q (Stone, IAEA, INDC(NDS)-0833, 2021).", "The gradients are those of the magnetic state, whose order, uneven filling of the orbitals or slight distortion can give a site a gradient or an asymmetry that the structure's symmetry forbids. Where it makes a site's atoms differ, the largest is given. An NQR line leaves out the hyperfine field of that order, which would split it.", "The remaining notes are on the crystal's structure and ground state.", "r²SCAN puts the magnetic metals Cr, Fe and Co too low in energy beside many of their compounds, so one that has been made can seem unstable, most of all where that element is among its competing phases.", "r²SCAN can give a metal moments that are too large, or that the real one lacks, and can choose the wrong order."], "caution": "Some of these results are doubtful; see the notes after them.", "structure": {"cell": {"a": 4.009, "c": 5.648}, "sites": [["La", "1a", 0, 0, 0], ["Co", "2e", 0, 0.5, 0.5], ["Ga", "2h", 0.5, 0.5, 0.2493], ["B", "1b", 0, 0, 0.5]], "relaxed_in": "r²SCAN", "starting_structure": "a calculated one from the Alexandria database"}, "values": {"sites": {"La": {"Vzz_1e21_V_per_m2": -8.7, "asymmetry": 0.0, "isotope": "139La", "quadrupole_coupling_size_MHz": 43.3, "highest_NQR_line_MHz": 9.29}, "Co": {"Vzz_1e21_V_per_m2": 2.76, "asymmetry": 1.0, "isotope": "59Co", "quadrupole_coupling_size_MHz": 28.0, "highest_NQR_line_MHz": 5.36}, "Ga": {"Vzz_1e21_V_per_m2": 1.82, "asymmetry": 0.0, "Vzz_axis": "along c", "isotope": "69Ga", "quadrupole_coupling_size_MHz": 7.51, "highest_NQR_line_MHz": 3.76}, "B": {"Vzz_1e21_V_per_m2": 1.77, "asymmetry": 0.0, "isotope": "11B", "quadrupole_coupling_size_MHz": 1.74, "highest_NQR_line_MHz": 0.868}}}, "ground_state": {"method": "r²SCAN", "program": "dft", "energy_above_hull_meV_per_atom": 81, "magnetic_order": "ferromagnetic"}, "notes_on_the_results": {"notes": ["By Löwdin's projections, Ga's p orbital along the axis of Vzz holds 0.73 electrons, and the two across it 0.78 each on average. These counts move charge from anions to cations, so they compare only between sites with like neighbours, and to about 0.03 electron. In our tests an imbalance of under 0.2 electron followed the gradient poorly.", "At La, Co and B, a coarser mesh of k-points may change the gradient by up to a quarter, or by 0.04 × 10²¹ V/m² where it is small.", "Where the asymmetry is near 1, Vzz's sign and axis say little."]}, "run_times": {"this_property": ["r²SCAN single point with electric field gradients, 2 runs (6 atoms, spin-polarised): 27 s (1,936 k-points) and 45 s (4,000 k-points) on 16 vCPUs (AMD EPYC).", "r²SCAN single point (6 atoms, 864 k-points, spin-polarised): 49 s on 4 vCPUs (AMD EPYC).", "Together these used 22 vCPU-minutes."]}}